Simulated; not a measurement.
{"formula": "CsCrPuCl6", "space_group": "C2", "property": "magnetic ordering temperature, exchange couplings and magnons", "method": {"name": "r²SCAN+U (U = 1 eV on Cr and 1 eV on Pu) fit to collinear orders' energies, with a classical Monte Carlo", "program": "The DFT code and UppASD 6.0.2", "known_error": "On oxides and fluorides with a U it was mostly too low, and came within a quarter of the measured ordering temperature for 7 of 9 in our first test but only 1 of 11 in a second, where it gave 0.1 to 2 times the measured one, and it was far too high for a ferromagnetic iodide."}, "notes": ["These values belong to the calculated collinear order, which may well not be the real one, and another order would have others.", "The couplings are from the energies of collinear orders, with the relaxed crystal held. 14 runs were made, in cells of up to 36 atoms. The k-meshes have 8 to 24 points.", "The Curie–Weiss temperature is much rougher than an ordering temperature, and can have the wrong sign where couplings compete.", "With a U the couplings and magnons may still be too strong. Classical spins order too low, which can hide that in the temperature.", "The remaining notes are on the crystal's structure and ground state.", "In our tests on five chlorides and bromides, the gap in r²SCAN with a U was up to 1.5 eV too narrow.", "r²SCAN+U can choose the wrong magnetic order, or give one to a crystal that really has none.", "With a U, an order of the d orbitals can distort a crystal far more than it really does."], "caution": "Some of these results are doubtful; see the notes after them.", "structure": {"cell": {"a": 7.068, "b": 11.573, "c": 7.786, "beta": 93.31}, "sites": [["Cs", "2a", 0, 0, 0], ["Cr", "2b", 0, 0.6829, 0.5], ["Pu", "2b", 0, 0.3405, 0.5], ["Cl", "4c", 0.1337, 0.5334, 0.6839], ["Cl", "4c", 0.1712, 0.8281, 0.6725], ["Cl", "4c", 0.1929, 0.2008, 0.7216]], "relaxed_in": "r²SCAN+U (U = 1 eV on Cr and 1 eV on Pu)", "starting_structure": "a calculated one from the Alexandria database"}, "values": {"neel_temperature_K": null}, "ground_state": {"method": "r²SCAN+U", "program": "dft", "energy_above_hull_meV_per_atom": 37, "magnetic_order": "antiferromagnetic"}, "notes_on_the_results": {"notes": ["Because of the f moments of Pu, none of the figures below is given as a value.", "They are fitted to E = −Σ J e·e over pairs of unit vectors, so a positive J favours parallel spins. There are 8 couplings, out to 7.8 Å, which take in those of longer bonds. Of the couplings, 2 are too small to tell from none, and taken as none. The fit has no separate term for one bond within that reach, at 7.79 Å, so its coupling is either missing or taken in by others. The fit misses the energies by 0.00 meV per spin, where those energies span 4.6 meV per spin. The spins are Cr 4.0 and Pu 5.0 μB, by the orders' net moments. Spin–orbit coupling is left out, and the functional describes the f moments of Pu badly, so what follows may be far from the truth.", "The chief couplings in meV, each with the first atom's number of such neighbours and how their spins lie: Cr–Pu −1.69 (1 at 3.97 Å, opposed), +1.02 (2 at 3.97 Å, parallel), −0.90 (1 at 7.61 Å, opposed); Cr–Cr +0.06 (4 at 6.78 Å, opposed), −1.36 (2 at 7.07 Å, parallel); Pu–Pu +0.01 (4 at 6.78 Å, opposed).", "All of one atom's couplings add up to: Cr +1.68, Pu +4.61 meV. In such a sum each counts as positive where it favours this order. In the model, parallel spins lie 2.5 meV per spin above this order, with the structure held.", "Cooled in UppASD, the model ends in a spiral or canted state, 0.57 meV per spin below this order. That gain is 26.6% of the cooled state's energy. In that state the Cr–Pu pairs at 3.97 Å that are parallel in this order have a mean cosine of +0.42, and the Cr–Cr pairs at 7.07 Å that are parallel in this order have a mean cosine of −0.65.", "In a classical Monte Carlo (UppASD) the cooled state orders at 5.9 K, against 17 K in mean field. That state isn't the collinear order that was calculated. In one direction its order has next to no stiffness, since its layers or chains are hardly coupled or since couplings cancel, and a lone layer or chain of such spins never quite orders. So the Monte Carlo's figure is only an estimate: the temperature at which the order spreads across the finite sample that was simulated, or across one of its layers. Whether and where the real crystal orders would depend on its anisotropy and on quantum fluctuations, which are left out. The Curie–Weiss temperature is −5.8 K for these classical spins.", "With the same couplings, quantum spins that all had one S would have mean-field and Curie–Weiss temperatures (S + 1)/S times as large as these classical ones. But the model's moments differ in size, and if the real spins do too, no such factor holds.", "The remaining notes are on the crystal's structure and ground state.", "The crystal's relaxation began in space group P312 with 9 atoms in the primitive cell, and didn't keep that symmetry.", "The ground state's moments on plutonium are the spins alone, without the orbital moments that spin–orbit coupling brings. The real moments on plutonium, and their order, may be quite different, or they may vanish."]}, "run_times": {"this_property": ["r²SCAN+U single point, 14 runs (spin-polarised): from 46 s (18 atoms, 24 k-points) to 18 min (36 atoms, 12 k-points) on 16 vCPUs, summing to 1.8 h.", "UppASD, classical Heisenberg Monte Carlo temperature scan with the model's ground state (4 spins and 18 couplings per cell, supercells of some thousands of spins): 66 s on 16 vCPUs (AMD EPYC).", "Together these used 29 vCPU-hours."]}}